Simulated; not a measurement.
{"formula": "Na2TiSiS5", "space_group": "Cmc2_1", "property": "relaxed structure and formation energy", "method": {"name": "r²SCAN", "program": "dft", "known_error": "On compounds other than oxides and halides in our tests, it missed measured formation enthalpies by 0.06 eV per atom and volumes by 1.6% on average. Its competing phases and elements may have used any of our builds. Put on one zero, their energies agreed within 0.13 meV per atom in nine of ten, but about one magnetic run in fifty ended in another state."}, "notes": ["A learned potential took the relaxation's first steps, and DFT finished it. No distortion of lower symmetry was looked for, except any that an order of spins or orbitals brings, so the crystal may be unstable against one.", "The hull is built from a list of measured and predicted phases of these elements, in the same method. Most of those were relaxed by a learned potential and then loosely by DFT, which in a few left the potential's cell as it was.", "In our tests the cohesive energies of 22 transition metals missed by 0.4 eV per atom on average, and a compound carries its elements' errors in proportion.", "A label such as Na1 counts that element's sites, in the structure's order.", "Our list of phases has no other structure of this formula, so none was compared.", "The gap in r²SCAN is typically 20 to 30% too narrow, by our tests."], "values": {"formation_energy_eV_per_atom": -1.254, "energy_above_hull_meV_per_atom": 41, "cohesive_energy_eV_per_atom": 4.17, "band_gap_eV": 1.37, "gap_is_direct": true, "least_direct_gap_eV": 1.37, "density_g_per_cm3": 2.49, "volume_Å3_per_atom": 20.92, "magnetic_order": "none", "dimensions_of_bonding": 3, "is_polar": true, "nearest_neighbours_Å": {"Si–S": 2.04, "Ti–S": 2.18, "Na–S": 2.83}, "neighbours": {"Na1": "6 S at 2.83 to 3.30 Å [2 more S at 3.63 Å]", "Na2": "7 S (6 at 2.89 to 2.99 and 1 at 3.35 Å) [1 more S at 3.81 Å]", "Ti": "6 S (5 at 2.18 to 2.55 and 1 at 2.96 Å) [TiS₆ octahedron, uneven bonds, angles 76 to 104°]", "Si": "4 S (1 at 2.04, 1 at 2.13 and 2 at 2.22 Å) [SiS₄ tetrahedron, angles 103 to 116°]", "S1": "2 Si at 2.22 Å (105° apart), 1 Ti at 2.96 Å and 1 Na at 3.30 Å", "S2": "2 Ti at 2.38 Å (96° apart) and 3 Na (2 at 2.99 and 1 at 3.05 Å)", "S3": "1 Si at 2.13 Å, 2 Ti at 2.55 Å and 1 Na at 3.35 Å", "S4": "1 Ti at 2.18 Å and 4 Na (2 at 2.83 and 2 at 2.92 Å)", "S5": "1 Si at 2.04 Å and 4 Na (2 at 2.87 and 2 at 2.89 Å)"}, "shortest_distances_of_other_pairs_Å": {"Ti–Si": 3.5, "Na–Na": 3.52, "Ti–Ti": 3.52, "Si–Si": 3.52, "Na–Ti": 3.69, "Na–Si": 3.69}, "lowest_mixture_of_other_formulas": [{"formula": "Na2SiS3", "space_group": "P2_1/c", "share_of_atoms": 0.588, "formation_energy_eV_per_atom": -1.194, "structure_is_by_analogy": true}, {"formula": "NaTi8S16", "space_group": "P-3m1", "share_of_atoms": 0.327, "formation_energy_eV_per_atom": -1.533, "structure_is_by_analogy": true}, {"formula": "Na2Si2S5", "space_group": "Cmcm", "share_of_atoms": 0.059, "formation_energy_eV_per_atom": -1.066, "structure_is_from": "the Materials Project"}, {"formula": "TiS3", "space_group": "P2_1/m", "share_of_atoms": 0.026, "formation_energy_eV_per_atom": -1.132, "structure_is_from": "the Materials Project"}], "energy_above_that_mixture_meV_per_atom": 41}, "structure": {"cell": {"a": 3.519, "b": 17.176, "c": 12.46}, "sites": [["Na", "4a", 0, 0.1122, 0], ["Na", "4a", 0, 0.1219, 0.3503], ["Ti", "4a", 0, 0.223, 0.628], ["Si", "4a", 0, 0.431, 0.2462], ["S", "4a", 0, 0.0509, 0.6398], ["S", "4a", 0, 0.2896, 0.0011], ["S", "4a", 0, 0.3083, 0.2702], ["S", "4a", 0, 0.3468, 0.6684], ["S", "4a", 0, 0.4911, 0.3871]], "relaxed_in": "r²SCAN", "before_relaxation": {"source": "a calculated one from the Alexandria database", "space_group": "Cmc2_1", "cell": {"a": 3.533, "b": 17.365, "c": 12.598}, "sites": [["Na", "4a", 0, 0.1144, 0], ["Na", "4a", 0, 0.12, 0.3492], ["Ti", "4a", 0, 0.2219, 0.6279], ["Si", "4a", 0, 0.4289, 0.2474], ["S", "4a", 0, 0.0533, 0.6411], ["S", "4a", 0, 0.2911, 0.0021], ["S", "4a", 0, 0.3069, 0.2702], ["S", "4a", 0, 0.3452, 0.6684], ["S", "4a", 0, 0.4892, 0.3873]]}}, "notes_on_the_results": {"notes": ["Through its 6 S, Na1 shares edges with 4 Na and 2 Ti, and corners with 6 Na (Na–S–Na 120 to 159°), 1 Ti and 4 Si. Through its 7 S, Na2 shares faces with 2 Na, edges with 2 Na and 3 Ti, and corners with 6 Na, 2 Ti and 3 Si. Through its 6 S, Ti shares edges with 5 Na, 2 Ti and 2 Si, and corners with 3 Na. Through its 4 S, Si shares edges with 2 Ti, and corners with 7 Na and 2 Si (Si–S–Si 105°).", "The formation energy is relative to bcc Na, ω-Ti (lower in r²SCAN than its usual form), diamond Si and orthorhombic S₈.", "No moments survive from a start with parallel spins.", "The band gap is direct, at the zone-boundary point k = (0, 1, 0). The conduction bands are as low at Γ, to within 0.01 eV. Here k is in the reciprocal axes of the conventional cell."]}, "run_times": {"relaxation_and_ground_state": ["The learned potential PET-MAD, first guess at the structure, which DFT may not use (18 atoms): 14 s on 4 vCPUs (AMD EPYC).", "r²SCAN single point, 2 runs (18 atoms): 64 s (40 k-points, spin-polarised) and 66 s (135 k-points) on 4 vCPUs (Intel Xeon).", "r²SCAN relaxation (18 atoms, 40 k-points, 11 steps): 21 s on 16 vCPUs (Intel Xeon).", "r²SCAN single point with band energies (18 atoms, 40 k-points, bands at 49 k-points): 14 s on 16 vCPUs (Intel Xeon).", "r²SCAN single point with band energies (18 atoms, 40 k-points, bands at 9 k-points): 40 s on 4 vCPUs (Intel Xeon).", "Together these used 22 vCPU-minutes."]}}